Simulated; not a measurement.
{"formula": "LiPa5S8", "space_group": "C2", "property": "band gap", "method": {"name": "HSE06, without phonons or spin–orbit coupling", "program": "dft", "known_error": "In our tests HSE06 left no gap in two magnets that are measured to have one of about 1 eV or more."}, "notes": ["The calculation keeps the crystal's symmetry, so it could miss a gap that needs orbitals or charges to order, or atoms to pair.", "The remaining notes are on the crystal's structure and ground state.", "Few compounds of Pa have been made, so a missing competing phase is likelier than usual.", "A partly filled 5f shell has several states in r²SCAN, and a calculation can end in one that is up to 0.1 eV per atom above the lowest, with another gap and another ranking of the magnetic orders. An order of the 5f electrons can distort a crystal far more here than it really does: in our tests it strained a cubic one by 3.5%.", "r²SCAN puts the filled 5f levels of protactinium too high and the empty ones too low, which can close a gap.", "r²SCAN can give a metal moments that are too large, or that the real one lacks, and can choose the wrong order."], "caution": "Some of these results are doubtful; see the notes after them.", "values": {"band_gap_eV": 0.0}, "structure": {"cell": {"a": 11.497, "b": 8.509, "c": 8.163, "beta": 134.59}, "sites": [["Li", "2a", 0, 0, 0], ["Pa", "2b", 0, 0.2373, 0.5], ["Pa", "4c", 0.1186, 0.6196, 0.8678], ["Pa", "4c", 0.25, 0.3504, 0.3739], ["S", "4c", 0.0689, 0.9452, 0.7534], ["S", "4c", 0.0829, 0.2982, 0.9019], ["S", "4c", 0.1815, 0.6722, 0.2619], ["S", "4c", 0.1856, 0.5257, 0.6144]], "relaxed_in": "r²SCAN", "starting_structure": "a calculated one from the Alexandria database"}, "ground_state": {"method": "r²SCAN", "program": "dft", "energy_above_hull_meV_per_atom": 71, "band_gap_eV": 0.0, "band_gap_with_spin_orbit_eV": 0.0, "magnetic_order": "antiferromagnetic"}, "notes_on_the_results": {"notes": ["The moments change markedly in HSE06: one on Pa is 1.03 μB and has turned over, against 1.04 μB in r²SCAN.", "The remaining notes are on the crystal's structure and ground state.", "The crystal's relaxation began in space group I-4 with 14 atoms in the primitive cell, and didn't keep that symmetry.", "The ground state's moments on protactinium are the spins alone, without the orbital moments that spin–orbit coupling brings. The real moments on protactinium, and their order, may be quite different, or they may vanish.", "Spin–orbit coupling takes the ground state's density of states at the Fermi level from 0.61 to 0.97 per eV per atom. So large a change may come from a sharp peak, and is then unreliable."]}, "run_times": {"this_property": ["HSE06 single point with band energies, 2 runs (28 atoms, 32 k-points, bands at 6 k-points, spin-polarised): 55 min to 3.3 h each on 32 vCPUs (Intel Xeon).", "PBEsol+U single point, with its SCF unconverged, 2 runs (28 atoms, 4 k-points, spin-polarised): 83 s to 12 min each on 4 vCPUs (Intel Xeon).", "PBEsol+U single point (28 atoms, 4 k-points, spin-polarised): 5.0 min on 16 vCPUs (Intel Xeon).", "PBEsol+U single point, 2 runs (28 atoms, 4 k-points, spin-polarised): 39 to 51 s each on 4 vCPUs (Intel Xeon).", "PBEsol+U search for the lowest filling of the orbitals (28 atoms, 4 k-points, spin-polarised, light settings): 5.1 min on 4 vCPUs (Intel Xeon).", "Together these used 139 vCPU-hours."]}}